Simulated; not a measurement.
{"formula": "La2InAlO6", "space_group": "P2_1/c", "property": "infrared spectrum", "method": {"name": "r²SCAN, from the harmonic vibrations at Γ and the Born charges", "program": "dft", "known_error": "In our tests of r²SCAN on 200 measured infrared and Raman lines of 41 crystals, half of the frequencies were within 1.6% and nine in ten within 7%, soft ones worst, but no intensity was compared with a measurement."}, "notes": ["By symmetry, the optical modes are 12Ag + 12Bg, seen in Raman spectra alone; and 17Au + 16Bu, seen in infrared spectra alone.", "Only a few kinds of bond are examined in naming a mode's motion, so it may also stretch others.", "The lines are at their harmonic, transverse frequencies. Stability away from Γ wasn't calculated. Intensities are areas, averaged over directions and for a mole of the formula as it's written. A relative one has the largest as 100, and is null where symmetry forbids the line. Brackets give the direction of the field that is absorbed. Only the main shares of the kinetic energy are given.", "The remaining notes are on the crystal's structure and ground state.", "The gap in r²SCAN is typically 20 to 30% too narrow, by our tests."], "caution": "Some of these results are doubtful; see the notes after them.", "structure": {"cell": {"a": 5.592, "b": 5.634, "c": 9.676, "beta": 124.88}, "sites": [["La", "4e", 0.2594, 0.0341, 0.7505], ["In", "2a", 0, 0, 0], ["Al", "2d", 0.5, 0, 0.5], ["O", "4e", 0.1815, 0.0205, 0.2649], ["O", "4e", 0.2727, 0.7001, 0.0436], ["O", "4e", 0.3483, 0.2266, 0.0463]], "relaxed_in": "r²SCAN", "starting_structure": "a calculated one from the Alexandria database"}, "values": {"infrared_active_lines": 33, "strongest_line_cm-1": 430, "its_intensity_km_per_mol": 995, "total_intensity_km_per_mol": 8875, "highest_polar_longitudinal_frequency_cm-1": 671, "lines": [{"frequency_cm-1": 88, "symmetry": "Ag", "relative_intensity": null, "raman_active": true, "kinetic_energy": "La 88%"}, {"frequency_cm-1": 89, "symmetry": "Au (∥ b)", "relative_intensity": 0, "raman_active": false, "kinetic_energy": "La 90%"}, {"frequency_cm-1": 106, "symmetry": "Bg", "relative_intensity": null, "raman_active": true, "kinetic_energy": "La 96%"}, {"frequency_cm-1": 107, "symmetry": "Bu (⊥ b)", "relative_intensity": 0, "raman_active": false, "kinetic_energy": "La 65%, In 31%"}, {"frequency_cm-1": 113, "symmetry": "Au (∥ b)", "relative_intensity": 4, "raman_active": false, "kinetic_energy": "La 66%, In 29%"}, {"frequency_cm-1": 130, "symmetry": "Ag", "relative_intensity": null, "raman_active": true, "kinetic_energy": "La 67%, O 33%"}, {"frequency_cm-1": 136, "symmetry": "Ag", "relative_intensity": null, "raman_active": true, "kinetic_energy": "La 95%"}, {"frequency_cm-1": 143, "symmetry": "Bg", "relative_intensity": null, "raman_active": true, "kinetic_energy": "La 93%"}, {"frequency_cm-1": 150, "symmetry": "Au (∥ b)", "relative_intensity": 41, "raman_active": false, "kinetic_energy": "In 40%, La 35%, O 21%"}, {"frequency_cm-1": 150, "symmetry": "Bg", "relative_intensity": null, "raman_active": true, "kinetic_energy": "O 76%, La 24%", "motion": "turns AlO₆ groups"}, {"frequency_cm-1": 156, "symmetry": "Bu (⊥ b)", "relative_intensity": 51, "raman_active": false, "kinetic_energy": "La 43%, In 28%, O 26%"}, {"frequency_cm-1": 160, "symmetry": "Bu (⊥ b)", "relative_intensity": 40, "raman_active": false, "kinetic_energy": "In 38%, La 36%, O 22%"}, {"frequency_cm-1": 166, "symmetry": "Bg", "relative_intensity": null, "raman_active": true, "kinetic_energy": "La 73%, O 27%"}, {"frequency_cm-1": 167, "symmetry": "Bu (⊥ b)", "relative_intensity": 15, "raman_active": false, "kinetic_energy": "In 36%, La 29%, O 25%"}, {"frequency_cm-1": 171, "symmetry": "Au (∥ b)", "relative_intensity": 5, "raman_active": false, "kinetic_energy": "In 34%, La 31%, O 23%"}, {"frequency_cm-1": 177, "symmetry": "Au (∥ b)", "relative_intensity": 9, "raman_active": false, "kinetic_energy": "In 81%"}, {"frequency_cm-1": 185, "symmetry": "Bg", "relative_intensity": null, "raman_active": true, "kinetic_energy": "O 99%", "motion": "turns AlO₆ groups"}, {"frequency_cm-1": 187, "symmetry": "Ag", "relative_intensity": null, "raman_active": true, "kinetic_energy": "O 55%, La 45%"}, {"frequency_cm-1": 239, "symmetry": "Bu (⊥ b)", "relative_intensity": 36, "raman_active": false, "kinetic_energy": "O 48%, In 43%"}, {"frequency_cm-1": 243, "symmetry": "Au (∥ b)", "relative_intensity": 98, "raman_active": false, "kinetic_energy": "O 57%, In 41%"}, {"frequency_cm-1": 244, "symmetry": "Ag", "relative_intensity": null, "raman_active": true, "kinetic_energy": "O 97%", "motion": "turns AlO₆ groups"}, {"frequency_cm-1": 245, "symmetry": "Bu (⊥ b)", "relative_intensity": 99, "raman_active": false, "kinetic_energy": "O 60%, In 37%"}, {"frequency_cm-1": 251, "symmetry": "Au (∥ b)", "relative_intensity": 2, "raman_active": false, "kinetic_energy": "O 71%, In 21%"}, {"frequency_cm-1": 258, "symmetry": "Au (∥ b)", "relative_intensity": 9, "raman_active": false, "kinetic_energy": "O 87%", "motion": "bends AlO₆ groups"}, {"frequency_cm-1": 259, "symmetry": "Bu (⊥ b)", "relative_intensity": 45, "raman_active": false, "kinetic_energy": "O 66%, In 17%, Al 16%", "motion": "shifts AlO₆ groups"}, {"frequency_cm-1": 307, "symmetry": "Bg", "relative_intensity": null, "raman_active": true, "kinetic_energy": "O 91%", "motion": "turns AlO₆ groups"}, {"frequency_cm-1": 307, "symmetry": "Ag", "relative_intensity": null, "raman_active": true, "kinetic_energy": "O 98%", "motion": "turns AlO₆ groups"}, {"frequency_cm-1": 316, "symmetry": "Au (∥ b)", "relative_intensity": 0, "raman_active": false, "kinetic_energy": "O 75%"}, {"frequency_cm-1": 316, "symmetry": "Bu (⊥ b)", "relative_intensity": 24, "raman_active": false, "kinetic_energy": "O 88%", "motion": "bends AlO₆ groups"}, {"frequency_cm-1": 323, "symmetry": "Au (∥ b)", "relative_intensity": 2, "raman_active": false, "kinetic_energy": "Al 50%, O 46%"}, {"frequency_cm-1": 334, "symmetry": "Bu (⊥ b)", "relative_intensity": 31, "raman_active": false, "kinetic_energy": "O 85%", "motion": "bends AlO₆ groups"}, {"frequency_cm-1": 343, "symmetry": "Ag", "relative_intensity": null, "raman_active": true, "kinetic_energy": "O 99%", "motion": "bends AlO₆ groups"}, {"frequency_cm-1": 360, "symmetry": "Au (∥ b)", "relative_intensity": 2, "raman_active": false, "kinetic_energy": "O 84%", "motion": "bends AlO₆ groups"}, {"frequency_cm-1": 369, "symmetry": "Bg", "relative_intensity": null, "raman_active": true, "kinetic_energy": "O 98%", "motion": "bends AlO₆ groups"}, {"frequency_cm-1": 401, "symmetry": "Bu (⊥ b)", "relative_intensity": 11, "raman_active": false, "kinetic_energy": "O 60%, Al 37%", "motion": "bends AlO₆ groups"}, {"frequency_cm-1": 414, "symmetry": "Bg", "relative_intensity": null, "raman_active": true, "kinetic_energy": "O 99%", "motion": "bends AlO₆ groups"}, {"frequency_cm-1": 417, "symmetry": "Bu (⊥ b)", "relative_intensity": 93, "raman_active": false, "kinetic_energy": "Al 77%, O 22%"}, {"frequency_cm-1": 421, "symmetry": "Ag", "relative_intensity": null, "raman_active": true, "kinetic_energy": "O 100%", "motion": "stretches Al–O antisymmetrically"}, {"frequency_cm-1": 424, "symmetry": "Ag", "relative_intensity": null, "raman_active": true, "kinetic_energy": "O 100%", "motion": "stretches Al–O antisymmetrically"}, {"frequency_cm-1": 425, "symmetry": "Au (∥ b)", "relative_intensity": 75, "raman_active": false, "kinetic_energy": "Al 83%, O 16%"}, {"frequency_cm-1": 430, "symmetry": "Bu (⊥ b)", "relative_intensity": 100, "raman_active": false, "kinetic_energy": "Al 74%, O 24%"}, {"frequency_cm-1": 440, "symmetry": "Bg", "relative_intensity": null, "raman_active": true, "kinetic_energy": "O 100%", "motion": "stretches Al–O antisymmetrically"}, {"frequency_cm-1": 444, "symmetry": "Ag", "relative_intensity": null, "raman_active": true, "kinetic_energy": "O 100%", "motion": "bends AlO₆ groups"}, {"frequency_cm-1": 455, "symmetry": "Ag", "relative_intensity": null, "raman_active": true, "kinetic_energy": "O 100%", "motion": "bends AlO₆ groups"}, {"frequency_cm-1": 462, "symmetry": "Au (∥ b)", "relative_intensity": 9, "raman_active": false, "kinetic_energy": "Al 59%, O 36%", "motion": "bends AlO₆ groups"}, {"frequency_cm-1": 470, "symmetry": "Bu (⊥ b)", "relative_intensity": 6, "raman_active": false, "kinetic_energy": "O 47%, Al 47%", "motion": "bends AlO₆ groups"}, {"frequency_cm-1": 505, "symmetry": "Bg", "relative_intensity": null, "raman_active": true, "kinetic_energy": "O 100%", "motion": "bends AlO₆ groups"}, {"frequency_cm-1": 542, "symmetry": "Au (∥ b)", "relative_intensity": 2, "raman_active": false, "kinetic_energy": "O 72%, Al 27%", "motion": "stretches Al–O antisymmetrically"}, {"frequency_cm-1": 560, "symmetry": "Au (∥ b)", "relative_intensity": 14, "raman_active": false, "kinetic_energy": "O 89%", "motion": "bends AlO₆ groups"}, {"frequency_cm-1": 562, "symmetry": "Bu (⊥ b)", "relative_intensity": 2, "raman_active": false, "kinetic_energy": "O 95%", "motion": "stretches Al–O antisymmetrically"}, {"frequency_cm-1": 567, "symmetry": "Au (∥ b)", "relative_intensity": 16, "raman_active": false, "kinetic_energy": "O 92%", "motion": "bends AlO₆ groups"}, {"frequency_cm-1": 572, "symmetry": "Bu (⊥ b)", "relative_intensity": 25, "raman_active": false, "kinetic_energy": "O 96%", "motion": "stretches In–O"}, {"frequency_cm-1": 584, "symmetry": "Au (∥ b)", "relative_intensity": 5, "raman_active": false, "kinetic_energy": "O 94%", "motion": "stretches Al–O antisymmetrically"}, {"frequency_cm-1": 598, "symmetry": "Bu (⊥ b)", "relative_intensity": 20, "raman_active": false, "kinetic_energy": "O 95%", "motion": "stretches In–O"}, {"frequency_cm-1": 605, "symmetry": "Bg", "relative_intensity": null, "raman_active": true, "kinetic_energy": "O 98%", "motion": "stretches Al–O antisymmetrically"}, {"frequency_cm-1": 668, "symmetry": "Bg", "relative_intensity": null, "raman_active": true, "kinetic_energy": "O 100%", "motion": "stretches Al–O symmetrically"}, {"frequency_cm-1": 685, "symmetry": "Ag", "relative_intensity": null, "raman_active": true, "kinetic_energy": "O 100%", "motion": "stretches Al–O symmetrically"}]}, "ground_state": {"method": "r²SCAN", "program": "dft", "energy_above_hull_meV_per_atom": 37, "magnetic_order": "none"}, "notes_on_the_results": {"notes": ["The second strongest line, at 245 cm⁻¹, is 99% as strong as the strongest, so a small error could make them change places.", "The Born charges, as means over directions and each element's atoms, are 4.23 for La, 3.18 for In, 3.20 for Al and −2.47 for O."]}, "run_times": {"this_property": ["r²SCAN DFPT Γ-point phonons, permittivity and Born charges with their ground state (20 atoms, 36 k-points, further k-points of its own for the field's response): 27 s on 16 vCPUs (AMD EPYC)."]}}